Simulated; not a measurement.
{"formula": "PuScSn6", "space_group": "P4/mmm", "property": "orbital make-up of the electronic states", "method": {"name": "r²SCAN, with Löwdin's projections of the states", "program": "our DFT code", "known_error": "In our tests on 61 crystals, our DFT code and VASP agreed within 0.05 eV on a centre and 1 point on a share nine times in ten, but another choice of orbitals often changes a share by 10 to 60% of itself, and typically moves a centre by 0.1 eV, or by 0.3 for an early metal's d and 0.7 for a metal's p."}, "notes": ["Our DFT code projects the states on free atoms' orbitals, made orthogonal by Löwdin's method, and our own script averages over energy, so counts and shares are approximate.", "A shell's centre is the mean energy of the middle 80% of its filled states, over all its element's atoms, and its marks are the means around their 10% and 90% points. Its count includes its share of the bonds, so a formally empty shell has one too.", "Energies are from the Fermi level, and states are counted down to −12 eV, or −17 for Pu 6d, Sc 3d, Sn 5s and Sn 5p. A shell may have gaps between its marks, so its centre is a mean and needn't be a level. Weight in a distant band can pull a mark far out, and the centre too.", "In reality the 5f states of Pu are much changed by spin–orbit coupling and by correlation, which are left out, so their figures are only a rough guide.", "Densities of states are of both spins, and are converged to about 5%, except beside narrow peaks and in dips. Those at the Fermi level are averaged over about 0.1 eV, so beside a steep edge they take in its tail.", "The rest of the states lies in shells that aren't named, such as most elements' outer s, or in no orbital, as between the atoms. Most metals' empty p shells aren't projected on, so their neighbours' counts and shares take in part of that weight.", "The d shells of Pu and Sc are wide enough to take in part of the neighbours' states, so their weight in the filled states and at the Fermi level can be too high.", "These states are calculated without spin–orbit coupling, which would split Sn 5p.", "The remaining notes are on the crystal's structure and ground state.", "r²SCAN puts grey tin, the reference for Sn, about 0.1 eV per atom too far below white tin, the metal (against the real difference in Mehl et al., arXiv:2010.07168). So a metal's formation energy can be about 0.1 eV too high for each Sn atom, as our fit to measured intermetallics also finds, with a wide scatter. That changes its energy above the hull only where elemental Sn is a competing phase.", "A partly filled 5f shell has several states in r²SCAN, and a calculation can end in one that is up to 0.1 eV per atom above the lowest, with another gap and another ranking of the magnetic orders. In our tests, r²SCAN's volumes for metals with moments on plutonium ran from 6% too small to 10% too large.", "The ground state's moments on plutonium are the spins alone, without the orbital moments that spin–orbit coupling brings. The real moments on plutonium, and their order, may be quite different, and in many such metals they vanish.", "DFT can miss strong correlation in the 5f bands of plutonium, so the real states at the Fermi level may be quite different.", "r²SCAN can give a metal moments that are too large, or that the real one lacks, and can choose the wrong order."], "structure": {"cell": {"a": 4.698, "c": 9.046}, "sites": [["Pu", "1a", 0, 0, 0], ["Sc", "1b", 0, 0, 0.5], ["Sn", "1c", 0.5, 0.5, 0], ["Sn", "1d", 0.5, 0.5, 0.5], ["Sn", "4i", 0, 0.5, 0.2578]], "relaxed_in": "r²SCAN", "starting_structure": "a calculated one from the Alexandria database"}, "values": {"filled_shells": {"Pu 6d": {"electrons_per_atom": 2.6, "centre_eV": -3.85, "lower_mark_eV": -8.4, "upper_mark_eV": -0.8}, "Pu 5f": {"electrons_per_atom": 5.7, "centre_eV": -0.84, "lower_mark_eV": -1.5, "upper_mark_eV": -0.2}, "Sc 3d": {"electrons_per_atom": 1.9, "centre_eV": -2.08, "lower_mark_eV": -6.3, "upper_mark_eV": -0.3}, "Sn 5s": {"electrons_per_atom": 1.5, "centre_eV": -7.14, "lower_mark_eV": -10.2, "upper_mark_eV": -2.2}, "Sn 5p": {"electrons_per_atom": 2.5, "centre_eV": -3.34, "lower_mark_eV": -8.1, "upper_mark_eV": -0.8}}, "states_at_the_fermi_level_per_eV_per_atom": 0.66, "mean_states_per_eV_per_atom_in_ranges_from_the_fermi_level": {"−1.5 to 0 eV": 0.86, "−0.3 to 0 eV": 0.75, "0 to 0.3 eV": 0.71, "0 to 1.5 eV": 0.81}, "shares_at_the_fermi_level_percent": {"Pu 5f": 39, "Sn 5p": 33, "Sc 3d": 11, "Sn 5s": 7, "Pu 6d": 7, "the rest": 3}, "states_at_the_fermi_level_per_eV_per_atom_of_its_element": {"Pu 6d": 0.35, "Pu 5f": 2.07, "Sc 3d": 0.58, "Sn 5s": 0.066, "Sn 5p": 0.29}}, "ground_state": {"method": "r²SCAN", "program": "our DFT code", "energy_above_hull_meV_per_atom": 74, "magnetic_order": "antiferromagnetic"}, "notes_on_the_results": {"notes": ["Within 1.5 eV of the Fermi level the density of states, per eV and atom and averaged over about 0.1 eV, is highest (1.27) at −1.05 eV. Within 1.5 eV of the Fermi level it is lowest (0.59) at the lower end of that range."]}, "run_times": {"this_property": ["Our DFT code, r²SCAN single point with density of states (16 atoms, 128 k-points, 784-point k-mesh for the density of states, spin-polarised): 7.2 min on 16 vCPUs (AMD EPYC)."]}}